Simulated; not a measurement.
{"reaction": "Mg(mmp)2 → Mg(mmp) + mmp", "what": "Loss of mmp from bis(1-methoxy-2-methyl-2-propoxo)magnesium as a radical, in the gas", "ligands": {"mmp": "1-methoxy-2-methyl-2-propoxo"}, "about": "Each species is calculated as one uncharged molecule in vacuum, in its lowest form found, whatever its form in a real solid, liquid or vapour. Molecules are chosen to fill series, and some have never been made.", "series": ["Loss of mmp from M(mmp)2 as a radical, in the gas", "Loss of X from MgX2 as a radical, in the gas"], "method": {"program": "The DFT code, in Gaussian basis sets, with all electrons and scalar relativity (X2C).", "structures": "Shapes, conformers and spins were searched with the learned potential OrbMol-v2. The lowest few of each spin were then relaxed in PBE0-D3(BJ), which also gave the harmonic vibrations. That used x2c-TZVPPall on C and H, and the energies' basis on other atoms.", "energies": "Single points on those structures, each with a search for lower electronic states, in x2c-TZVPPall (quadruple zeta from K on) with added diffuse functions, and with no counterpoise correction. Open shells are unrestricted, and so is a singlet where that lowers it. Each species has the spin that is lowest in ωB97M-V, which is the main method. ωB97M(2) is a double hybrid.", "CCSD(T)": "On restricted Hartree–Fock orbitals, in x2c-TZVPPall, plus MP2's change on going to x2c-QZVPPall with added diffuse functions. Hf to Hg instead have cc-pwCVTZ-PP and cc-pwCVQZ-PP, with core potentials. The valence is correlated, with any shells just under it, and the rest is frozen. It isn't extrapolated to a complete basis.", "thermal_terms": "An ideal gas at 1 bar, of rigid rotors with PBE0-D3(BJ)'s unscaled harmonic vibrations. The entropy of modes under about 100 cm⁻¹ is damped by Grimme's formula. Only one conformer counts, so entropies and free energies of floppy molecules are rough. All the methods share these terms, and the spin–orbit shift.", "charges_and_bond_orders": "Intrinsic charges and spin populations come from the DFT code's own form of intrinsic atomic orbitals, and bond orders are Wiberg–Mayer indices in similar orbitals.", "spin_orbit_coupling": "Only degenerate radicals' first-order lowering is counted, from their PBE0 orbitals, or for a free atom from the DFT code's built-in PBE atom."}, "check_against_measurements": "This reaction counts as unchecked, as the check had too few cases like it. On 36 measured main-group bond enthalpies (nearly all to H, halogens or alkyls, and none of them to Ga or In), ωB97M-V is off by a mean of 10 kJ/mol (3.1%), and passes the marks that were set beforehand.", "check_of_the_search": "Of 139 random reactions that were searched again, with 2.5 times the effort and other random starts, 0 of 263 species and 2 of 32 saddles came out over 4 kJ/mol lower. The largest fall in a barrier was 41 kJ/mol (13%). The reaction enthalpies moved by a mean of 0.1 kJ/mol (0.04%). That leaves out 1 whose repeat hadn't ended.", "products_less_reactants": {"enthalpy_at_298_K_kJ_per_mol": {"ωB97M-V": 495.7, "PBE0-D3(BJ)": 459.0, "r²SCAN-D4": 453.5, "ωB97M(2)": 481.6, "CCSD(T)": 501.9}, "agreement": "The 5 values agree on its sign. They span 48 kJ/mol, or 10% of ωB97M-V's.", "its_parts_kJ_per_mol": {"ωB97M-V electronic energy": 505.4, "spin–orbit shift": 0.0, "PBE0-D3(BJ) zero-point energy": -10.2, "heating to 298 K": 0.5}, "PBE0-D3(BJ)_entropy_at_298_K_J_per_mol_K": 217, "ωB97M-V_Gibbs_energy_at_1_bar_kJ_per_mol": {"298 K": 431, "500 K": 385, "700 K": 338}, "D3(BJ)_dispersion's_part_of_PBE0's_value_kJ_per_mol": 18.6}, "the_broken_bond_in_PBE0-D3(BJ)": {"ligand": "mmp", "binds": "by 2 of its 2 possible donor atoms", "distances_Å": {"Mg–O": [1.873, 2.072]}, "sum_of_those_bonds'_orders": 0.34, "ligand's_intrinsic_charge_e": -0.83, "ligand's_Bader_charge_e": -0.88, "electronic_energy_to_part_the_unrelaxed_fragments_kJ_per_mol": 495, "their_relaxation_afterwards_kJ_per_mol": {"the rest": -1, "the ligand": -26}}, "ceilings_on_the_rate": {"method": "A rough ceiling, as no path was searched: the equilibrium constant, times the rate at which the two products would rejoin if every collision of hard spheres 5 Å across did so, and at most kT/h. A barrier to rejoining, a change of spin or the need to line up makes the real rate lower, perhaps by powers of ten. It's the forward rate alone, in the high-pressure limit, so a small molecule at a reactor's pressure can be far slower, and a surface far faster. The rates aren't checked against measurements, and an error of 10 kJ/mol changes one 8-fold at 300 °C. The methods share their entropies, whose error can be tenfold too, and isn't in the spread.", "200 °C": {"log10_of_the_rate_per_s": {"ωB97M-V": -33.4, "PBE0-D3(BJ)": -29.4, "r²SCAN-D4": -28.8, "ωB97M(2)": -31.9, "CCSD(T)": -34.1}, "spread_across_methods_in_powers_of_ten": 5.3, "in_ωB97M-V": {"set_by": "the products' parting", "ΔH_kJ_per_mol": 494, "log10_of_the_prefactor_of_exp(−ΔH/RT)_per_s": 21.1}}, "300 °C": {"log10_of_the_rate_per_s": {"ωB97M-V": -23.8, "PBE0-D3(BJ)": -20.5, "r²SCAN-D4": -20.0, "ωB97M(2)": -22.6, "CCSD(T)": -24.4}, "spread_across_methods_in_powers_of_ten": 4.4, "in_ωB97M-V": {"set_by": "the products' parting", "ΔH_kJ_per_mol": 493, "log10_of_the_prefactor_of_exp(−ΔH/RT)_per_s": 21.1}}, "400 °C": {"log10_of_the_rate_per_s": {"ωB97M-V": -17.1, "PBE0-D3(BJ)": -14.3, "r²SCAN-D4": -13.8, "ωB97M(2)": -16.0, "CCSD(T)": -17.6}, "spread_across_methods_in_powers_of_ten": 3.8, "in_ωB97M-V": {"set_by": "the products' parting", "ΔH_kJ_per_mol": 492, "log10_of_the_prefactor_of_exp(−ΔH/RT)_per_s": 21.0}}}, "species": [{"species": "Mg(mmp)2", "name": "bis(1-methoxy-2-methyl-2-propoxo)magnesium", "formula": "C10H22MgO4", "spin": "singlet", "starts_relaxed": {"by the learned potential": 32, "by DFT, until clearly higher": 2}, "in_PBE0-D3(BJ)": {"bonds_to_the_centre": [{"ligand": "mmp", "count": 2, "binds": "by 2 of its 2 possible donor atoms", "distances_Å": {"Mg–O": [1.873, 2.072]}, "sum_of_those_bonds'_orders": 0.34, "ligand's_intrinsic_charge_e": -0.83}], "angles_degrees": {"O–Mg–O": [84, 108, 109, 122, 155]}, "centre's_charge_e": {"intrinsic": 1.65, "Bader": 1.75}, "dipole_moment_D": 2.98, "highest_filled_level_eV": -6.37, "orbital_gap_eV": 6.04, "zero_point_energy_kJ_per_mol": 835.7, "entropy_at_298_K_J_per_mol_K": 575, "strongest_harmonic_infrared_bands_[cm⁻¹,km/mol]": [[713, 146], [1008, 200], [1147, 296], [1210, 161], [3030, 157]], "atoms_Å": "Mg 0.000 0.000 0.000; O 1.642 0.535 0.724; C 2.762 0.001 0.114; C 3.098 -1.366 0.719; C 3.956 0.937 0.269; C 2.490 -0.165 -1.390; O 1.181 -0.726 -1.539; C 0.785 -0.920 -2.881; H 4.016 -1.792 0.303; H 3.226 -1.253 1.796; H 2.285 -2.076 0.543; H 4.194 1.039 1.329; H 4.845 0.570 -0.252; H 3.702 1.926 -0.116; H 2.501 0.814 -1.884; H 3.216 -0.822 -1.880; H -0.255 -1.237 -2.870; H 0.870 0.013 -3.446; H 1.408 -1.686 -3.352; O -1.738 0.255 -0.650; C -2.686 -0.627 -0.169; C -2.703 -1.906 -1.014; C -4.071 0.011 -0.179; C -2.349 -0.989 1.287; O -0.943 -1.245 1.361; C -0.483 -1.576 2.655; H -2.878 -1.637 -2.056; H -3.484 -2.604 -0.699; H -1.741 -2.423 -0.950; H -4.050 0.947 0.381; H -4.836 -0.644 0.250; H -4.351 0.240 -1.208; H -2.579 -0.144 1.947; H -2.890 -1.875 1.637; H -0.897 -2.538 2.969; H -0.773 -0.805 3.375; H 0.602 -1.632 2.610"}}, {"species": "Mg(mmp)", "name": "(1-methoxy-2-methyl-2-propoxo)magnesium", "formula": "C5H11MgO2", "spin": "doublet", "⟨S²⟩_in_ωB97M-V": 0.75, "starts_relaxed": {"by the learned potential": 24, "by DFT, until clearly higher": 1}, "in_PBE0-D3(BJ)": {"bonds_to_the_centre": [{"ligand": "mmp", "count": 1, "binds": "by 2 of its 2 possible donor atoms", "distances_Å": {"Mg–O": [1.867, 2.121]}, "sum_of_those_bonds'_orders": 0.32, "ligand's_intrinsic_charge_e": -0.91}], "angles_degrees": {"O–Mg–O": [82]}, "centre's_charge_e": {"intrinsic": 0.91, "Bader": 0.93}, "centre's_intrinsic_spin_population": 0.88, "dipole_moment_D": 4.05, "highest_filled_level_eV": -4.49, "orbital_gap_eV": 2.91, "zero_point_energy_kJ_per_mol": 416.9, "entropy_at_298_K_J_per_mol_K": 409, "strongest_harmonic_infrared_bands_[cm⁻¹,km/mol]": [[999, 66], [1143, 134], [1205, 64], [3030, 76], [3103, 57]], "atoms_Å": "Mg 0.000 0.000 0.000; O 0.378 1.448 -1.116; C 1.585 2.097 -0.925; C 1.483 3.552 -1.371; C 2.700 1.395 -1.705; C 1.928 2.089 0.572; O 1.649 0.777 1.083; C 2.059 0.591 2.422; H 2.403 4.111 -1.179; H 1.276 3.583 -2.441; H 0.656 4.041 -0.853; H 2.846 0.376 -1.336; H 2.409 1.333 -2.755; H 3.653 1.926 -1.636; H 2.982 2.320 0.760; H 1.300 2.807 1.111; H 3.145 0.687 2.502; H 1.583 1.325 3.080; H 1.760 -0.412 2.723"}}, {"species": "mmp", "name": "1-methoxy-2-methyl-2-propoxyl radical", "formula": "C5H11O2", "smiles": "COCC(C)(C)[O]", "spin": "doublet", "⟨S²⟩_in_ωB97M-V": 0.755}], "run_times": ["search over shapes, conformers and spins, with the learned potential OrbMol-v2, 3 runs (18 to 37 atoms): 52 to 367 s each on 4 vCPUs (AMD EPYC).", "PBE0-D3(BJ) relaxations and vibrations, in the DFT code (37 atoms): 494 s on 16 vCPUs (AMD EPYC).", "single points in four functionals, with PBE0's charges and bond orders, in the DFT code (37 atoms): 248 s on 16 vCPUs (AMD EPYC).", "PBE0-D3(BJ) relaxations and vibrations, in the DFT code, 2 runs (18 to 19 atoms): 111 to 210 s each on 8 vCPUs (AMD EPYC).", "single points in four functionals, with PBE0's charges and bond orders, in the DFT code, 2 runs (18 to 19 atoms): 78 to 102 s each on 8 vCPUs (AMD EPYC).", "CCSD(T) in a triple-zeta basis, and MP2 in a quadruple-zeta one, in the DFT code (37 atoms): 68 s on one H200.", "CCSD(T) in a triple-zeta basis, and MP2 in a quadruple-zeta one, in the DFT code, in which at least one calculation stopped for want of memory (19 atoms): 204 s on 16 vCPUs (AMD EPYC).", "CCSD(T) in a triple-zeta basis, and MP2 in a quadruple-zeta one, in the DFT code (19 atoms): 1,159 s on 32 vCPUs (AMD EPYC).", "CCSD(T) in a triple-zeta basis, and MP2 in a quadruple-zeta one, in the DFT code (18 atoms): 1,728 s on 16 vCPUs (AMD EPYC).", "PBE0-D3(BJ) single points of the two unrelaxed fragments, in the DFT code (18 atoms): 22 s on 8 vCPUs (AMD EPYC)."]}